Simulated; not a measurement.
{"subject": "A step of wet etching: the Si–Br bond of Si(SiH₃)₃–Br, attacked in water by OH⁻, with 1 further water molecule", "context": "The cluster is a free molecule that stands for one site of silicon after a halogen's etch, with no lattice to hold it. The etchant is met in TMAH, KOH and ammonia baths. Clusters and etchants are crossed systematically, so this needn't be a workable etch, and one step's rate isn't a film's etch rate.", "cluster_smiles": "[SiH3][Si:1]([SiH3])([SiH3])[Br:2]", "etchant_smiles": "[OH-:3]", "numbered_atoms": "1 is the centre, 2 leaves it, and 3 or an atom like it attacks. Protons on N, O, S and halogens are free to move, so the names are of the starting forms.", "total_charge": -1, "method": {"search": "A learned potential (OrbMol-v2), with a correction for the solvent that we fitted to DFT, searched at random for the complexes, intermediates and saddles, with protons passing directly or by way of the other molecules. It kept only paths on which the named etchant breaks the named bond, though a water may bind the centre too, and which leave the cluster's other bonds whole. So an attack by another of the molecules, on another bond or on a capping group may be faster. Most of that search ran on a quicker network that we taught to copy the potential, which then refined the lowest. All structures are closed shells, so no path by way of radicals, or of the solid's own electrons and holes, was searched.", "structures_and_vibrations": "B3LYP-D4 in PySCF, in a C-PCM continuum of water with SMD's radii (but at least 2 Å for metals), then converged the lowest candidates, followed each saddle downhill to both its ends by relaxations in short steps, and gave the vibrations, by differences of its forces. Its basis is def2-SVP on H to F, and def2-TZVP on heavier atoms without the main groups' f functions, with diffuse functions on N, chalcogens and halogens. Every structure, vibration and energy here is from DFT or beyond. ", "energies": "Final energies are single points by PySCF, in the def2-TZVPD basis with density fitting, in SMD's continuum of water at 25 °C, with SMD18's radii for Br and I and at least 2 Å for each metal. Elements past Kr have def2's scalar-relativistic core potentials, and there is no other relativity, no spin–orbit coupling and no counterpoise correction. The second continuum is C-PCM, with 1.2 times the van der Waals radii (1.32 Å for H, and at least 2.4 Å for metals) and no surface tensions. The values in a vacuum are on the same structures. There most ions with two or more negative charges don't bind their last electrons, which only the basis holds in. CCSD(T) is a composite estimate of its basis limit in a vacuum, with ωB97M-V's solvation energy added: Hartree–Fock in quadruple zeta, MP2's correlation extrapolated from triple and quadruple zeta (both by PySCF), and Psi4's DLPNO-CCSD(T) less its local MP2 in triple zeta, with its normal cut-offs, but for a tight one on pairs and looser ones on triples. The bases are jun-cc-pV(n+d)Z for H, B to F and Al to Cl, cc-pwCVnZ for the d block, and aug-cc-pwCVnZ less its highest diffuse shell for the heavier p block, with core potentials from Cu on. The d block's outer cores and the heavier p block's d shells are correlated, and other cores are frozen. On 14 small reactions of ours, the local approximation was 0.014 eV (0.6% of their mean size) from canonical CCSD(T) on average, and at most 0.04 eV (3%), and bound every complex a little too weakly.", "charges_and_bond_orders": "Charges, Wiberg's bond orders (both in intrinsic atomic orbitals) and frontier levels are ωB97M-V's in SMD. Atoms are numbered by their lines in that point's own structure, and angles are in degrees.", "free_energies": "A free energy adds to each method's energy the zero-point and thermal terms of a rigid rotor and harmonic oscillator, with Grimme's free-rotor entropy for soft modes, at 1 mol/L. Each state is the lowest arrangement that was found for it, with no symmetry number or entropy of conformers, so values are for one bond. Changes of conformer and of hydrogen bonds, the moves of protons away from an intermediate's centre or within the reactants' and products' complexes, and a metal's uptake of water are all taken to be fast.", "barriers_and_rates": "The barrier is the largest rise in free energy along the path, from the separate reactants, their complex, or any intermediate that is reached before that rise's top. B3LYP-D4, with estimated thermal terms, judges which minima off the path are so reached. But where such a minimum seemed deep enough to raise the barrier, and its way in lay within about 30 kJ/mol of that top, ωB97M-V at 25 °C settles it for all methods. Every method's barrier is along the path that is lowest by ωB97M-V, which needn't be its own lowest. Rates are Eyring's, with no tunnelling or recrossing. The continuum is that of pure water at 25 °C at every temperature, which is a rough stand-in for a hot or concentrated bath, and its own entropy is counted in the energy. Bringing molecules together costs a gas's entropy here, so a barrier from the separate reactants probably grows too fast with temperature, by roughly 15 kJ/mol in 100 K, and these rates give no reliable activation energy."}, "known_errors": "These calculations missed their check against measurements, in every method. On 31 measured rates of molecules in water, ωB97M-V's barriers are 13 kJ/mol (17%) off on average, which is over a hundredfold in rate. It orders 49 of 53 clearly different pairs of molecules' rates rightly, but its differences are about as far off as the measured ones are large. Against 19 etch rates of Si, Ge and their compounds, each taken as one site's barrier, it's 27 kJ/mol (30%) off, and orders only 16 of 21 clear pairs rightly, so it doesn't predict selectivities. Its 22 activation energies are 30 kJ/mol (51%) too low on average. No molecule tested an oxidation, fluoride's attack on Si, or any bond of Si or Ge but Si–O, and nothing tested HfO₂, ZrO₂, a low-k film or any III–V compound but AlN. The continuum alone hydrates a small ion too weakly, so with few waters the separate reactants lie too high, by tens of kJ/mol where there are none, and the levels above them are too low. The barrier can still be much higher, with so little water to carry a proton or hydrate the group that leaves. Water's own path also runs in such a bath, so a barrier above water's doesn't mean that this etchant slows the step. In our own tests, three new searches in place of the one, with an earlier and less thorough way of following them up, moved 102 barriers by 4 kJ/mol (6%) on average, 13 of them by over 10, and by at most 26. Converging and vibrating the structures again in a triple-zeta basis on every atom moved 21 smaller cases' barriers by 1.2 kJ/mol (1.4%) on average, and by at most 4. The forces leave out the grid's response. Adding it, on a finer grid, moved 34 structures' free energies by 0.3 kJ/mol on average (0.4% of a typical barrier), and by at most 3.", "separate_reactants": {"about": "The zero of every level is the cluster alone at 1 mol/L, and the etchant together with its waters at 1 mol/L, each in the continuum.", "cluster": {"centre": "Si2", "centre's_charge": 0.14, "centre's_neighbours": [{"atoms": "Si2–Br5", "group": "Br, which leaves", "length_ang": 2.303, "bond_order": 0.86, "charge": -0.32, "hydrogen_bonds_accepted": 0}, {"atoms": "Si2–Si1", "group": "SiH₃", "length_ang": 2.346, "bond_order": 0.97, "charge": 0.42, "angle_from_the_leaving_atom": 106}, {"atoms": "Si2–Si3", "group": "SiH₃", "length_ang": 2.346, "bond_order": 0.97, "charge": 0.42, "angle_from_the_leaving_atom": 106}, {"atoms": "Si2–Si4", "group": "SiH₃", "length_ang": 2.346, "bond_order": 0.97, "charge": 0.42, "angle_from_the_leaving_atom": 106}], "highest_filled_eV": -9.547, "lowest_empty_eV": 0.407}, "etchant_with_its_waters": {"molecules": "OH⁻ + H₂O", "highest_filled_eV": -9.357}}, "mechanism": "direct: no adduct of the new group was found to lie on the path", "lowest_path_found": [{"point": "the reactants' complex", "molecules": "Si₄H₉Br + OH⁻ + H₂O", "free_energy_at_25_C_kJ_per_mol": {"ωB97M-V": 28.7, "PBE0-D3(BJ)": 33.8, "r²SCAN-D4": 29.2, "LC-ωPBE-D3(BJ)": 33.0, "CCSD(T)": 32.9, "ωB97M-V in C-PCM": 30.6}, "energy_without_thermal_terms_by_ωB97M-V_kJ_per_mol": -19.1, "centre": "Si2", "centre's_charge": 0.14, "centre's_neighbours": [{"atoms": "Si2–Br5", "group": "Br, which leaves", "length_ang": 2.323, "bond_order": 0.83, "charge": -0.34, "hydrogen_bonds_accepted": 0}, {"atoms": "Si2–Si1", "group": "SiH₃", "length_ang": 2.346, "bond_order": 0.97, "charge": 0.43, "angle_from_the_leaving_atom": 103}, {"atoms": "Si2–Si3", "group": "SiH₃", "length_ang": 2.346, "bond_order": 0.97, "charge": 0.43, "angle_from_the_leaving_atom": 102}, {"atoms": "Si2–Si4", "group": "SiH₃", "length_ang": 2.347, "bond_order": 0.98, "charge": 0.42, "angle_from_the_leaving_atom": 103}]}, {"point": "held point 1", "what": "No lower saddle was found for this part, in which Si2–O7 forms, Si2–Br5 breaks and H18 moves from O7 to O6. In its place this is the structure relaxed with Si2–O7 held apart, from which DFT falls to the bonded side when it's let go.", "force_left_on_that_bond_eV_per_ang": 0.12, "free_energy_at_25_C_kJ_per_mol": {"ωB97M-V": 27.2, "PBE0-D3(BJ)": 31.0, "r²SCAN-D4": 27.3, "LC-ωPBE-D3(BJ)": 30.5, "CCSD(T)": 31.6, "ωB97M-V in C-PCM": 27.8}, "energy_without_thermal_terms_by_ωB97M-V_kJ_per_mol": -19.1, "note": "By ωB97M-V, with the thermal terms, it lies under a neighbouring minimum, and so is no barrier from that side.", "centre": "Si2", "centre's_charge": 0.14, "centre's_neighbours": [{"atoms": "Si2–Br5", "group": "Br, which leaves", "length_ang": 2.32, "bond_order": 0.83, "charge": -0.34, "hydrogen_bonds_accepted": 0}, {"atoms": "Si2–Si1", "group": "SiH₃", "length_ang": 2.348, "bond_order": 0.97, "charge": 0.42, "angle_from_the_leaving_atom": 104}, {"atoms": "Si2–Si3", "group": "SiH₃", "length_ang": 2.352, "bond_order": 0.97, "charge": 0.44, "angle_from_the_leaving_atom": 106}, {"atoms": "Si2–Si4", "group": "SiH₃", "length_ang": 2.345, "bond_order": 0.98, "charge": 0.42, "angle_from_the_leaving_atom": 104}, {"atoms": "Si2–O7", "group": "OH₂", "length_ang": 3.366, "bond_order": 0, "charge": -0.88, "hydrogen_bonds_accepted": 0, "angle_from_the_leaving_atom": 171}]}, {"point": "the products' complex", "molecules": "Si₄H₁₀O + Br⁻ + H₂O", "free_energy_at_25_C_kJ_per_mol": {"ωB97M-V": -116.5, "PBE0-D3(BJ)": -111.2, "r²SCAN-D4": -115.7, "LC-ωPBE-D3(BJ)": -109.3, "CCSD(T)": -114.2, "ωB97M-V in C-PCM": -144.5}, "energy_without_thermal_terms_by_ωB97M-V_kJ_per_mol": -165.8, "centre": "Si2", "centre's_charge": 0.52, "centre's_neighbours": [{"atoms": "Si2–Br5", "group": "Br, which leaves", "length_ang": 4.086, "bond_order": 0, "charge": -0.81, "hydrogen_bonds_accepted": 2}, {"atoms": "Si2–Si1", "group": "SiH₃", "length_ang": 2.355, "bond_order": 0.95, "charge": 0.35}, {"atoms": "Si2–Si3", "group": "SiH₃", "length_ang": 2.348, "bond_order": 0.97, "charge": 0.38}, {"atoms": "Si2–Si4", "group": "SiH₃", "length_ang": 2.356, "bond_order": 0.95, "charge": 0.35}, {"atoms": "Si2–O7", "group": "OH", "length_ang": 1.672, "bond_order": 0.75, "charge": -0.92, "hydrogen_bonds_accepted": 0}], "imaginary_modes_counted_as_real_per_cm": ["21i"]}], "barrier": {"at_25_C_kJ_per_mol": {"ωB97M-V": 28.7, "PBE0-D3(BJ)": 33.8, "r²SCAN-D4": 29.2, "LC-ωPBE-D3(BJ)": 33.0, "CCSD(T)": 32.9, "ωB97M-V in C-PCM": 30.6}, "range_over_the_methods_kJ_per_mol": 5.1, "that_range_as_percent_of_ωB97M-V's_barrier": 18, "by_ωB97M-V_it_runs": "from the separate reactants to the reactants' complex", "its_parts_by_ωB97M-V_kJ_per_mol": {"energy_in_a_vacuum": -86.9, "the_continuum": 67.8, "zero_point_energy": 6.8, "thermal_enthalpy": 2.8, "minus_T_times_entropy": 38.1}, "the_same_rise_by_the_structures'_B3LYP-D4_kJ_per_mol": 34.0}, "rates": [{"celsius": 25, "barrier_by_ωB97M-V_kJ_per_mol": 28.7, "log10_of_the_rate_per_second_with_1_mol_per_L_of_etchant": {"ωB97M-V": 7.8, "PBE0-D3(BJ)": 6.9, "r²SCAN-D4": 7.7, "LC-ωPBE-D3(BJ)": 7.0, "CCSD(T)": 7.0, "ωB97M-V in C-PCM": 7.4}}, {"celsius": 80, "barrier_by_ωB97M-V_kJ_per_mol": 36.3, "log10_of_the_rate_per_second_with_1_mol_per_L_of_etchant": {"ωB97M-V": 7.5, "PBE0-D3(BJ)": 6.7, "r²SCAN-D4": 7.4, "LC-ωPBE-D3(BJ)": 6.9, "CCSD(T)": 6.9, "ωB97M-V in C-PCM": 7.2}}], "net_reaction": {"about": "That bond's reaction with the neutral reagent, between separate molecules in the continuum with no explicit water, each at 1 mol/L but for water, which is pure. Against eight measured equilibria, ωB97M-V's net reactions are 28 kJ/mol (109%) too favourable for the four in which HF replaces a borate's OH, and 6 (47%) off on average for the rest.", "smiles": "O + [SiH3][Si]([SiH3])([SiH3])Br >> Br + O[Si]([SiH3])([SiH3])[SiH3]", "free_energy_at_25_C_kJ_per_mol": {"ωB97M-V": 26.5, "PBE0-D3(BJ)": 33.8, "r²SCAN-D4": 24.9, "LC-ωPBE-D3(BJ)": 29.1, "CCSD(T)": 30.1, "ωB97M-V in C-PCM": 20.0}, "energy_without_thermal_terms_by_ωB97M-V_kJ_per_mol": 43.5}, "starts_in_the_search": 8965, "doubts": ["Some of these results are doubtful; see the notes after them."], "series": ["Si–Br, with H or SiH₃ on the centre, in which what changes is the number of SiH₃ groups on the centre", "Si(SiH₃)₃–Br with each etchant"], "structures_ang": {"the separate cluster": ["Si 1.921 -0.595 1.038", "Si -0.146 0.277 0.353", "Si -1.798 -1.371 0.111", "Si 0.032 1.670 -1.526", "Br -0.856 1.632 2.076", "H 1.742 -1.371 2.292", "H 2.877 0.517 1.278", "H 2.455 -1.486 -0.024", "H -1.923 -2.139 1.376", "H -3.098 -0.729 -0.208", "H -1.415 -2.291 -0.992", "H 0.496 0.867 -2.688", "H -1.294 2.265 -1.833", "H 1.008 2.754 -1.251"], "the reactants' complex": ["Si -1.802 1.182 0.214", "Si -0.721 -0.877 -0.093", "Si 0.902 -1.558 1.457", "Si -0.116 -1.277 -2.325", "Br -2.430 -2.408 0.272", "O 1.089 1.707 1.792", "O 2.074 1.727 -0.553", "H -3.086 1.103 -0.535", "H -1.016 2.316 -0.326", "H -2.109 1.399 1.649", "H 2.225 -0.939 1.210", "H 1.035 -3.032 1.303", "H 0.442 -1.271 2.838", "H -1.312 -1.108 -3.190", "H 0.943 -0.333 -2.765", "H 0.383 -2.671 -2.457", "H 0.662 2.566 1.914", "H 1.373 1.746 -1.220", "H 1.463 1.729 0.817"], "held point 1": ["Si -1.576 -0.979 -1.094", "Si 0.685 -0.361 -0.962", "Si 1.752 -0.844 1.078", "Si 1.078 1.819 -1.730", "Br 1.719 -1.693 -2.555", "O -2.059 -0.562 2.749", "O -0.628 1.243 1.691", "H -1.916 -1.206 -2.523", "H -2.454 0.087 -0.553", "H -1.806 -2.239 -0.341", "H 0.815 -1.469 2.042", "H 2.345 0.382 1.665", "H 2.854 -1.807 0.804", "H 2.541 2.081 -1.740", "H 0.557 1.956 -3.115", "H 0.409 2.816 -0.857", "H -1.898 -1.401 2.294", "H -1.226 0.485 2.100", "H -1.192 1.692 1.046"], "the products' complex": ["Si 1.308 1.674 0.262", "Si 0.510 -0.374 -0.584", "Si 2.345 -1.784 -0.982", "Si -0.846 -1.384 1.057", "Br -3.345 0.592 -1.532", "O -2.800 2.386 1.204", "O -0.279 -0.176 -2.044", "H 1.932 1.451 1.595", "H 0.206 2.659 0.420", "H 2.335 2.270 -0.637", "H 3.152 -1.898 0.263", "H 3.218 -1.242 -2.059", "H 1.904 -3.148 -1.383", "H 0.049 -1.972 2.094", "H -1.665 -2.482 0.479", "H -1.748 -0.420 1.737", "H -2.937 1.841 0.395", "H -1.231 0.098 -1.974", "H -2.109 1.911 1.690"]}, "notes_on_the_results": {"doubts": ["The highest point of the climb is the reactants' complex, and no saddle, so the barrier is only a rough one."]}, "run_times": ["search by a learned potential (OrbMol-v2) plus a model of solvation, 3 runs (14 to 19 atoms): 21 to 870 s each on 16 vCPUs (AMD EPYC).", "convergence of saddles, with the descents to their ends, by B3LYP-D4 in C-PCM water, in PySCF (19 atoms): 561 s on 8 vCPUs (AMD EPYC).", "relaxation of the lowest candidates by B3LYP-D4 in C-PCM water, in PySCF, 3 runs (14 to 19 atoms): 30 to 400 s each on 8 vCPUs (AMD EPYC, Intel Xeon).", "vibrations by B3LYP-D4 in C-PCM water, in PySCF, 5 runs (14 to 19 atoms): 125 to 376 s each on 16 vCPUs (AMD EPYC, Intel Xeon).", "search by a learned potential (OrbMol-v2) plus a model of solvation, 3 runs (2 to 5 atoms): 10 to 234 s each on 4 vCPUs (AMD EPYC).", "relaxation of the lowest candidates by B3LYP-D4 in C-PCM water, in PySCF, 4 runs (2 to 15 atoms): 16 to 36 s each on 4 vCPUs (AMD EPYC).", "vibrations by B3LYP-D4 in C-PCM water, in PySCF, 3 runs (2 to 5 atoms): 7 to 14 s each on 4 vCPUs (AMD EPYC).", "def2-TZVPD single points in PySCF, in four functionals in SMD water, and in ωB97M-V also in C-PCM and a vacuum, 8 runs (2 to 19 atoms): 16 to 414 s each on 4 vCPUs (AMD EPYC, Intel Xeon)."]}